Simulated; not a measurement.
{"formula": "CuGePS", "space_group": "R3m", "property": "point defect", "of": {"defect": "C on P's site"}, "method": {"name": "r²SCAN supercell at one k-point, searched from several starting structures in PBEsol, corrected for its size, and set against HSE06's band edges", "program": "VASP 6.6.1, with our DFT code for the band edges and the permittivity, and pydefect 0.10.1 for the correction", "known_error": "Twenty-four acceptors' levels were 0.26 eV from measured ones on average, and mostly too deep; formation energies were 0.5 eV off for Schottky and Frenkel pairs, nearly all in halides, and a like calculation of neutral oxygen vacancies was 0.8 eV off; those tests had no host whose gap r²SCAN closes."}, "notes": ["The remaining notes are on the crystal's structure and ground state.", "r²SCAN puts Cu's and Ag's filled d levels too high, so such a compound's gap is typically 0.6 to 1.1 eV too narrow, and can close."], "caution": "Some of these results are doubtful; see the notes after them.", "values": {"host_band_gap_eV": 0.64, "stable_charges": [0, -1], "transition_levels": [{"charges": "0/-1", "above_valence_band_eV": 0.05, "below_conduction_band_eV": 0.59, "kind": "shallow acceptor"}], "formation_energy_with_fermi_level_at_valence_band_top_eV": {"0": 2.23, "-1": 2.27}, "formation_energy_with_fermi_level_in_mid_gap_eV": 1.95, "growth_for_these_energies": {"favours_the_defect": "most", "chemical_potentials_from_elements_at_0_K_eV": {"C": 0.0, "P": -0.32}, "in_equilibrium_with": ["elemental C", "elemental Cu", "elemental Ge", "solid Cu₅Ge₂S₇ (structure by analogy)"]}}, "structure": {"cell": {"a": 3.747, "c": 18.463}, "sites": [["Cu", "3a", 0, 0, 0], ["Ge", "3a", 0, 0, 0.4928], ["P", "3a", 0, 0, 0.8798], ["S", "3a", 0, 0, 0.3731]], "relaxed_in": "r²SCAN", "starting_structure": "a calculated one, made by putting other elements into a structure from the Materials Project or the Crystallography Open Database and relaxing it with the learned potential PET-OMat"}, "ground_state": {"method": "r²SCAN", "program": "our DFT code", "energy_above_hull_meV_per_atom": 0, "magnetic_order": "none"}, "notes_on_the_results": {"notes": ["Charges from +1 to −1 were calculated, in a supercell of 48 atoms whose images lie 9.9 Å apart. There, at one mean-value k-point, away from Γ, VASP relaxed six defect structures with PBEsol, and then, with r²SCAN, the best at each charge that the defect held. A relaxation stops, often at its first step in the second functional, once it is predicted to gain under 4 meV more in the first or 8 meV in the second, and that gain is counted. One that runs out of steps may have up to 50 meV left. The size correction (after Kumagai and Oba) uses a static permittivity of 11.7 to 13.2 by axis, from our DFT code's perturbation theory with r²SCAN. That functional gives this crystal next to no gap, so the permittivity is a rough one, from a coarse k-mesh that avoids the points of high symmetry.", "Aligned by the mean electrostatic potential, HSE06's valence-band top lies 0.53 eV below r²SCAN's, and its conduction-band bottom 0.05 eV above r²SCAN's, whose gap is 0.06 eV with the supercell's settings. Unless it is said below, a deep level stays put while those edges move, so its depth changes by that edge's shift.", "The level (0/−1) is shallow: no deeper state of its hole was found by a search that began in PBEsol, and a hydrogen-like model with a calculated band mass of 0.52 free-electron masses binds it by roughly 0.048 eV.", "At a charge of −1, it has 1 Cu at 1.98 Å and 3 Ge at 2.03 Å, where P had 1 Cu at 2.22 Å and 3 Ge at 2.38 Å.", "With so narrow a gap in r²SCAN the bands are far from parabolic, so the band mass is rough, and so is a shallow level's depth. Only the nearest neighbours are listed, so longer bonds may be left out."]}, "run_times": {"this_property": ["Our DFT code, r²SCAN single point, 2 runs (4 atoms): 5 s (108 k-points) and 19 s (2,916 k-points) on 4 vCPUs (AMD EPYC).", "Our DFT code, HSE06 single point with band energies, 2 runs (4 atoms, 196 k-points): 21 s (bands at 1 k-point) and 25 s (bands at 3 k-points) on 16 vCPUs (AMD EPYC).", "Our DFT code, HSE06 single point (4 atoms, 196 k-points): 13 s on 16 vCPUs (AMD EPYC).", "Our DFT code, r²SCAN single point with band energies (4 atoms, 256 k-points, bands at 4 k-points): 6 s on 4 vCPUs (AMD EPYC).", "Our DFT code, r²SCAN DFPT permittivity and Born charges with their ground state (4 atoms, 108 k-points): 81 s on 4 vCPUs (AMD EPYC).", "Our DFT code, r²SCAN DFPT Γ-point phonons with their ground state (4 atoms, 108 k-points): 3.5 min on 4 vCPUs (AMD EPYC).", "pydefect, finite-size charge corrections, 5 runs: 2 to 3 s each on 4 vCPUs, summing to 13 s.", "Its runs, timed or not, include those on the perfect crystal, and any on an element, but not those behind its hull of competing phases."]}}